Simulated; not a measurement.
{"material": "amorphous SiO₂/largely crystalline HfO₂ with an oxide layer of 50% Lu and 50% Nb, at 3.6×10¹⁴ cations/cm²", "family": "thinner and thicker dipole layers between amorphous silica and largely crystalline hafnia", "design": {"dopant": "Lu", "codopant": "Nb", "share": 50, "cations": 4}, "added_cations_1e14_per_cm2": {"Lu": 1.81, "Nb": 1.81}, "method": "Learned potentials made this structure. NEP89 quenched the two films, and PET-MAD relaxed them, and then, with every mass set to 25 u, melted the middle of the stack at 5000 K, held it at 3200 K for 4.5 ps, cooled it to 1400 K in 9 ps and then to 100 K, and relaxed it. r²SCAN at 500 eV (PAW, Γ point, dipole correction) then relaxed it for up to 12 steps, towards 0.12 eV/Å. Atoms tagged 0 stayed where the potentials put them, and those tagged 2 moved as one body. The undoped stacks' and crystalline oxides' values were calculated beforehand in the DFT code, with the same PAW files. A threshold shift is the vacuum step of a blank, which is the same stack with a layer of HfO₂, less this stack's. The blank's layer has as many cations as this one. What HSE06 adds to the blank is taken from a blank with eight. No cell was tested for whether bonds still join the silica to the hafnia.", "check_against_measurements": "At this dose the method failed its check. With La, Al and Y, mean shifts from the blank were 0.165 V off, where predicting no shift gives 0.166, though the three came out in the measured order. From the stack with no layer, which wasn't the check's zero, they were 0.05 V off. The measured values were interpolated or scaled from other doses, and the other elements and quantities are unchecked at this one. No measured shift was compared for Lu. No measured shift was compared for Nb.", "limits": "There is no silicon channel, gate metal or fixed charge, and the layer was put at the interface by hand. The potentials have no explicit long-range electrostatics. PET-MAD's energies favour large dipoles more than r²SCAN's do, so it probably exaggerates differences between layers. The slab's free faces can set its gap. The melt's height is fixed by an assumed volume for each oxide, which the added thickness mostly repeats.", "note": "This is one small glass. Its step scatters from glass to glass by 0.6 to 1.2 V, depending on the layer, so only the mean of many is a prediction. A state's shares are as the DFT code divides it among the atoms, and another division would give other shares.", "zero_of_the_shifts": "The blank only adds HfO₂ to HfO₂, which should shift nothing, yet its vacuum step lies 0.21 ± 0.05 V from that of the stack with no layer, for an unknown cause. So the zero of these shifts is unsure by about that much, and those from the blank were mostly more negative than the measured ones. This layer's mean shift is negative from the blank and positive from the stack with no layer, so the calculation doesn't show which way it moves a threshold.", "threshold_shift_of_all_cells_V": {"mean": -0.045, "standard_error": 0.076, "cells": 127, "mean_from_the_stack_with_no_layer": 0.175}, "r2SCAN": {"vacuum_step_hafnia_less_silica_eV": -0.6, "slab_gap_eV": 3.205, "highest_filled_state_shares": {"Si": 0.0, "O": 0.95, "Hf": 0.04, "Lu": 0.0, "Nb": 0.0}, "lowest_empty_state_shares": {"Si": 0.01, "O": 0.32, "Hf": 0.03, "Lu": 0.0, "Nb": 0.63}, "threshold_shift_V": -0.067, "largest_force_left_eV_per_angstrom": 0.072, "dopants": {"Lu": {"effective_coordination_number": 5.01, "oxygen_bond_angstrom": 2.206, "share_of_its_oxygens_on_Si": 0.18, "share_of_its_oxygens_on_Hf": 0.82}, "Nb": {"effective_coordination_number": 4.7, "oxygen_bond_angstrom": 1.927, "share_of_its_oxygens_on_Si": 0.44, "share_of_its_oxygens_on_Hf": 0.56}}, "Si_O_Si_bridges": 42, "oxygens_on_one_Si": 12, "O_O_bonds": 0}, "structure_from_the_learned_potentials": {"cell_angstrom": [10.5, 10.5, 28.0], "elements": "Si O Si O O O O O O Si O O Si O O O Si O O O Si O O O Si O O O O O Si O Si Si Si Si Si Si O O O O O Si Si O O O Si O O Si O Si Si O O Si O Si O O O O Si O O O O O Si O O O O Hf O O O O Hf O O Hf O Hf Hf O O O O O Hf O Hf O Hf O Hf Hf Hf O Hf O Hf O Hf O Hf O O Hf O O Hf O Hf O O O O O O Hf Hf Hf Hf O O O O Hf O O O O O O O O O Hf O O O O Lu Lu O O O Nb O O O Nb", "tags": "110101100111101110000000111110101111000111001001001010011001101110010001122221121222121211112112111212122211222112112211121112211222222211112212111111111111", "positions_angstrom": [[8.411, 3.154, 13.099], [7.038, 0.307, 12.278], [9.562, 9.841, 6.606], [1.662, 4.358, 13.793], [8.583, 8.67, 5.998], [5.57, 5.088, 12.11], [4.871, 8.061, 16.038], [3.155, 3.699, 8.161], [9.185, 4.072, 5.901], [4.168, 7.282, 10.75], [2.925, 0.665, 9.941], [1.045, 0.619, 11.723], [7.177, 7.287, 9.758], [2.905, 9.26, 7.893], [3.564, 8.644, 10.183], [5.93, 3.424, 10.123], [2.596, 9.632, 9.437], [1.441, 1.63, 7.596], [7.373, 2.01, 6.08], [2.531, 6.176, 7.611], [7.741, 3.559, 6.532], [5.068, 5.57, 7.89], [2.299, 7.861, 5.67], [6.284, 1.317, 8.352], [2.026, 1.648, 10.885], [1.326, 2.743, 9.893], [8.497, 7.67, 10.654], [5.254, 9.045, 13.726], [3.586, 7.313, 12.263], [8.574, 0.166, 7.622], [9.118, 7.54, 12.156], [7.752, 3.458, 8.187], [3.159, 0.753, 15.067], [6.926, 2.522, 9.215], [5.28, 4.899, 13.703], [8.302, 0.9, 11.455], [7.122, 0.737, 7.095], [2.515, 6.272, 5.993], [0.587, 4.054, 7.616], [10.309, 8.687, 12.25], [6.602, 4.759, 14.627], [2.783, 2.586, 11.972], [2.121, 0.061, 5.692], [1.067, 1.28, 6.027], [6.648, 4.604, 10.998], [4.037, 5.784, 5.516], [10.129, 0.573, 5.693], [1.055, 9.301, 9.889], [3.575, 5.255, 8.445], [0.416, 9.106, 7.117], [10.03, 6.068, 15.839], [7.108, 8.424, 6.696], [4.17, 3.729, 13.921], [5.492, 5.781, 6.33], [1.964, 9.177, 6.567], [9.244, 10.348, 10.71], [3.655, 5.908, 9.96], [1.657, 3.068, 8.333], [7.347, 8.009, 8.256], [2.71, 3.165, 13.479], [7.184, 5.654, 9.893], [6.373, 9.893, 6.537], [2.556, 9.71, 14.967], [2.112, 1.867, 14.353], [0.195, 9.823, 11.15], [0.985, 2.749, 5.318], [1.237, 5.369, 5.445], [7.934, 1.899, 10.277], [6.233, 7.219, 6.064], [6.572, 4.59, 6.004], [0.334, 4.105, 6.015], [5.766, 7.603, 10.507], [10.069, 10.018, 15.436], [2.39, 8.176, 20.861], [0.627, 3.243, 22.676], [4.139, 7.063, 21.148], [5.885, 5.656, 20.662], [0.735, 2.302, 16.708], [4.057, 7.171, 19.0], [7.644, 0.436, 22.613], [5.701, 7.629, 17.768], [4.135, 3.247, 22.675], [0.634, 0.434, 22.619], [4.133, 1.812, 21.15], [7.914, 4.094, 11.891], [0.639, 7.06, 21.155], [9.412, 6.127, 17.969], [7.631, 3.246, 22.672], [8.742, 2.274, 16.181], [6.635, 9.524, 17.889], [10.397, 4.45, 18.307], [3.438, 1.262, 16.542], [9.382, 4.395, 22.249], [9.527, 3.791, 14.069], [6.479, 4.573, 18.716], [2.378, 0.399, 20.664], [8.291, 9.48, 16.636], [2.114, 7.15, 16.839], [7.008, 3.186, 15.897], [2.381, 4.395, 22.25], [10.455, 9.992, 18.934], [5.883, 2.927, 20.854], [1.041, 8.714, 16.227], [4.132, 5.686, 22.616], [0.629, 1.809, 21.147], [4.146, 8.495, 22.676], [6.551, 7.627, 14.643], [0.604, 6.874, 19.058], [5.884, 4.396, 22.244], [7.639, 8.495, 22.674], [5.89, 8.179, 20.853], [3.552, 7.923, 14.142], [8.047, 4.434, 17.425], [9.382, 5.655, 20.669], [2.406, 6.062, 18.461], [4.403, 0.913, 14.035], [9.392, 9.648, 22.245], [9.393, 8.177, 20.861], [0.603, 1.609, 19.075], [2.741, 4.172, 17.985], [7.596, 6.599, 18.95], [0.644, 8.492, 22.682], [7.893, 7.482, 13.196], [2.392, 2.258, 18.007], [9.526, 2.685, 18.016], [7.635, 1.811, 21.143], [5.892, 9.645, 22.245], [9.111, 0.365, 17.912], [7.511, 7.512, 16.398], [5.887, 0.403, 20.662], [7.63, 5.688, 22.622], [7.639, 7.062, 21.149], [4.136, 0.436, 22.618], [2.38, 2.923, 20.864], [9.388, 0.402, 20.658], [2.376, 5.651, 20.666], [1.519, 7.209, 14.331], [4.045, 1.696, 19.072], [5.52, 5.655, 17.511], [7.645, 2.25, 19.043], [0.633, 5.684, 22.626], [2.391, 9.645, 22.25], [5.78, 3.112, 17.447], [9.381, 2.93, 20.856], [6.36, 1.115, 15.876], [9.987, 6.206, 12.61], [5.894, 1.07, 18.262], [10.362, 1.636, 14.968], [9.8, 8.381, 17.543], [7.148, 2.391, 13.879], [7.414, 9.55, 14.796], [0.332, 5.697, 14.219], [1.48, 9.899, 17.714], [4.814, 6.344, 14.271], [9.183, 1.786, 12.548], [6.232, 0.387, 14.069]]}, "structure_after_r2SCAN": {"cell_angstrom": [10.5, 10.5, 28.0], "elements": "Si O Si O O O O O O Si O O Si O O O Si O O O Si O O O Si O O O O O Si O Si Si Si Si Si Si O O O O O Si Si O O O Si O O Si O Si Si O O Si O Si O O O O Si O O O O O Si O O O O Hf O O O O Hf O O Hf O Hf Hf O O O O O Hf O Hf O Hf O Hf Hf Hf O Hf O Hf O Hf O Hf O O Hf O O Hf O Hf O O O O O O Hf Hf Hf Hf O O O O Hf O O O O O O O O O Hf O O O O Lu Lu O O O Nb O O O Nb", "tags": "110101100111101110000000111110101111000111001001001010011001101110010001122221121222121211112112111212122211222112112211121112211222222211112212111111111111", "positions_angstrom": [[8.732, 3.164, 12.855], [7.446, 0.151, 12.106], [9.562, 9.841, 6.606], [2.047, 4.385, 13.555], [8.583, 8.67, 5.998], [5.862, 5.146, 12.028], [5.42, 8.085, 15.955], [3.155, 3.699, 8.161], [9.185, 4.072, 5.901], [4.352, 7.266, 10.759], [3.076, 0.653, 9.85], [1.323, 0.598, 11.741], [7.324, 7.266, 9.727], [2.905, 9.26, 7.893], [3.916, 8.664, 10.094], [6.058, 3.409, 10.156], [2.814, 9.583, 9.456], [1.441, 1.63, 7.596], [7.373, 2.01, 6.08], [2.531, 6.176, 7.611], [7.741, 3.559, 6.532], [5.068, 5.57, 7.89], [2.299, 7.861, 5.67], [6.284, 1.317, 8.352], [2.221, 1.64, 10.816], [1.38, 2.7, 9.892], [8.699, 7.678, 10.516], [5.604, 8.963, 13.636], [3.816, 7.321, 12.272], [8.574, 0.166, 7.622], [9.346, 7.496, 12.0], [7.752, 3.458, 8.187], [3.556, 0.74, 14.788], [6.976, 2.488, 9.208], [5.62, 4.883, 13.605], [8.621, 0.867, 11.263], [7.122, 0.737, 7.095], [2.515, 6.272, 5.993], [0.587, 4.054, 7.616], [10.374, 8.767, 12.243], [6.993, 4.784, 14.457], [3.109, 2.618, 11.756], [2.121, 0.061, 5.692], [1.067, 1.28, 6.027], [6.88, 4.617, 10.893], [4.037, 5.784, 5.516], [10.129, 0.573, 5.693], [1.361, 9.128, 10.027], [3.575, 5.255, 8.445], [0.416, 9.106, 7.117], [10.498, 6.046, 15.616], [7.108, 8.424, 6.696], [4.545, 3.675, 13.776], [5.492, 5.781, 6.33], [1.964, 9.177, 6.567], [9.63, 10.415, 10.47], [3.716, 5.93, 9.953], [1.657, 3.068, 8.333], [7.347, 8.009, 8.256], [3.09, 3.18, 13.27], [7.366, 5.638, 9.743], [6.373, 9.893, 6.537], [2.919, 9.726, 14.727], [2.51, 1.861, 14.098], [0.452, 9.811, 11.152], [0.985, 2.749, 5.318], [1.237, 5.369, 5.445], [8.068, 1.831, 10.146], [6.233, 7.219, 6.064], [6.572, 4.59, 6.004], [0.334, 4.105, 6.015], [5.969, 7.505, 10.57], [10.508, 10.0, 15.141], [2.901, 8.168, 20.511], [1.138, 3.235, 22.326], [4.65, 7.054, 20.798], [6.395, 5.648, 20.312], [1.178, 2.292, 16.379], [4.54, 7.241, 18.695], [8.154, 0.428, 22.263], [6.293, 7.624, 17.664], [4.646, 3.239, 22.325], [1.144, 0.426, 22.269], [4.643, 1.803, 20.8], [8.218, 4.116, 11.666], [1.15, 7.052, 20.805], [9.887, 6.056, 17.679], [8.141, 3.237, 22.322], [9.166, 2.179, 15.875], [7.18, 9.524, 17.689], [10.842, 4.382, 18.024], [3.871, 1.278, 16.245], [9.892, 4.387, 21.9], [9.853, 3.811, 13.817], [6.946, 4.504, 18.412], [2.888, 0.391, 20.315], [8.738, 9.472, 16.366], [2.835, 7.214, 16.272], [7.456, 3.13, 15.604], [2.891, 4.386, 21.9], [10.962, 9.956, 18.628], [6.393, 2.919, 20.505], [1.383, 8.673, 15.923], [4.642, 5.678, 22.266], [1.139, 1.801, 20.798], [4.656, 8.486, 22.326], [6.917, 7.5, 14.551], [1.182, 6.855, 18.621], [6.394, 4.388, 21.894], [8.149, 8.487, 22.324], [6.4, 8.171, 20.503], [3.886, 7.852, 14.218], [8.492, 4.401, 17.103], [9.892, 5.647, 20.319], [2.981, 6.144, 18.001], [4.796, 0.861, 13.756], [9.902, 9.639, 21.896], [9.903, 8.169, 20.511], [1.118, 1.593, 18.736], [3.208, 4.235, 17.591], [8.094, 6.603, 18.666], [1.154, 8.484, 22.332], [8.153, 7.269, 13.03], [2.857, 2.314, 17.677], [9.999, 2.621, 17.697], [8.145, 1.803, 20.794], [6.402, 9.636, 21.895], [9.642, 0.346, 17.606], [8.019, 7.463, 16.212], [6.397, 0.394, 20.312], [8.14, 5.68, 22.272], [8.149, 7.054, 20.799], [4.646, 0.428, 22.268], [2.891, 2.915, 20.514], [9.898, 0.394, 20.308], [2.886, 5.643, 20.316], [1.751, 7.262, 14.041], [4.504, 1.729, 18.739], [5.965, 5.655, 17.309], [8.117, 2.204, 18.701], [1.144, 5.676, 22.277], [2.901, 9.637, 21.9], [6.218, 3.084, 17.138], [9.892, 2.921, 20.506], [6.8, 1.011, 15.615], [10.337, 6.213, 12.32], [6.339, 1.04, 17.95], [10.779, 1.616, 14.638], [10.249, 8.368, 17.268], [7.465, 2.398, 13.605], [7.837, 9.418, 14.556], [0.697, 5.708, 13.928], [1.955, 9.814, 17.394], [5.106, 6.264, 14.248], [9.507, 1.804, 12.3], [6.593, 0.223, 13.849]]}, "run_times": ["melt and quench of 2 cells with the learned potential PET-MAD, 64 runs (156 atoms): 2,317 to 8,830 s each on 4 vCPUs (AMD EPYC, Intel Xeon).", "r²SCAN relaxation, 128 runs (156 atoms): 82 to 700 s each on 16 vCPUs (AMD EPYC, Intel Xeon).", "HSE06 single point, 4 runs (156 atoms): 394 to 645 s each on 16 vCPUs (AMD EPYC, Intel Xeon)."]}